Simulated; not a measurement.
{"formula": "VS2", "space_group": "P-6m2", "property": "magnetic ground state among collinear orders", "method": {"name": "r²SCAN+rVV10", "program": "dft", "known_error": "On insulators without a U in our tests, it told rightly whether a magnet has a net moment or is an antiferromagnet in 124 of 135, missed measured ordered moments by 0.4 μB on average, and gave an order to 9 of 22 that really have none. Its competing phases and elements may have used any of our builds. Put on one zero, their energies agreed within 0.13 meV per atom in nine of ten, but about one magnetic run in fifty ended in another state."}, "notes": ["The moments are spins alone, and a site's is that within a sphere whose radius is about 0.4 of its atom's shortest bond.", "Without a U, the gap in r²SCAN+rVV10 of a compound with moments on an open d shell can be several times too narrow."], "caution": "Some of these results are doubtful; see the notes after them.", "structure": {"cell": {"a": 3.171, "c": 6.604}, "sites": [["V", "1a", 0, 0, 0], ["S", "2h", "1/3", "2/3", 0.2244]], "relaxed_in": "r²SCAN+rVV10", "starting_structure": "a calculated one from the Alexandria database"}, "values": {"magnetic_order": "antiferromagnetic", "kind_of_order_is_decided_in_this_method": true, "net_moment_μB_per_formula_unit": 0.0, "site_moments_μB": {"V": [0.92, -0.92], "S": [0.06, -0.06]}, "list_of_orders": [{"order": "the ground state's order (spins opposed in none of the V–V pairs at 3.17 Å and all at 6.62 Å)", "energy_meV_per_magnetic_atom": -2.3}, {"order": "spins opposed in none of the V–V pairs at 3.17 Å and half at 6.62 Å", "energy_meV_per_magnetic_atom": -1.2}, {"order": "parallel spins", "energy_meV_per_magnetic_atom": 0}, {"order": "spins opposed in 1/3 of the V–V pairs at 3.17 Å and all at 6.62 Å (0.3 to 0.9 μB on V)", "energy_meV_per_magnetic_atom": 40}]}, "ground_state": {"method": "r²SCAN+rVV10", "program": "dft", "energy_above_hull_meV_per_atom": 35}, "notes_on_the_results": {"notes": ["By their coarse meshes of k-points, the list's energies can be several meV off.", "In a separate calculation of its elastic constants at 0 K, a strain lowered the structure's energy, so it came out mechanically unstable. These values are for it undistorted.", "Another structure of this formula, one from the Materials Project in space group P6_3/mmc, lies 21 meV per atom below the crystal.", "Spins are parallel out to 6.34 Å, and opposed in all of the V–V pairs at 6.60 Å and in all at 7.33 Å. The spins form alternating (001) layers, 6.6 Å apart.", "This is the lowest state found from ten collinear starts. The list's distances and energies, per V, are from rougher runs with fewer k-points, on the structure relaxed from parallel spins. With the two compared states relaxed and with the full k-points, this state lies 2.4 meV per V below parallel spins. The list leaves out further states, from +42 up. In the list, the state at 0 is a metal."]}}